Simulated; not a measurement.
{"material": "amorphous SiO₂/largely crystalline HfO₂ with an oxide layer of 75% B and 25% P", "family": "dipole layers between amorphous silica and largely crystalline hafnia", "design": {"dopant": "P", "codopant": "B", "share": 75}, "added_cations_1e14_per_cm2": {"B": 5.44, "P": 1.81}, "method": "Learned potentials made this structure. NEP89 quenched the two films, and PET-MAD relaxed them, and then, with every mass set to 25 u, melted the middle of the stack at 5000 K, held it at 3200 K for 4.5 ps, cooled it to 1400 K in 9 ps and then to 100 K, and relaxed it. r²SCAN at 500 eV (PAW, Γ point, dipole correction) then relaxed it for up to 12 steps, towards 0.12 eV/Å. Atoms tagged 0 stayed where the potentials put them, and those tagged 2 moved as one body. The undoped stacks' and crystalline oxides' values were calculated beforehand in the DFT code, with the same PAW files. A threshold shift is the vacuum step of a blank, which is the same stack with a layer of HfO₂, less this stack's. In trials with P alone, no chain of bonds joined the silica to the hafnia in 3 of 16 cells. The shift of such a cell is that of two separate faces with the oxide between them, and not of a bonded gate stack.", "check_against_measurements": "This method missed its check: for six elements, differences between mean shifts were 0.32 V off, where 0.25 was allowed and predicting no change gives 0.44. That supports a large change's direction, and not its size. The other quantities are unchecked. No measured shift was compared for B. No measured shift was compared for P.", "limits": "There is no silicon channel, gate metal or fixed charge, and the layer was put at the interface by hand. The potentials have no explicit long-range electrostatics. PET-MAD's energies favour large dipoles more than r²SCAN's do, so it probably exaggerates differences between layers. The slab's free faces can set its gap. The melt's height is fixed by an assumed volume for each oxide, which the added thickness mostly repeats.", "note": "This is one small glass. Its step scatters from glass to glass by 0.6 to 1.2 V, depending on the layer, so only the mean of many is a prediction. A state's shares are as the DFT code divides it among the atoms, and another division would give other shares.", "zero_of_the_shifts": "The blank only adds HfO₂ to HfO₂, which should shift nothing, yet its vacuum step lies 0.26 ± 0.05 V from that of the stack with no layer, for an unknown cause. So the zero of these shifts is unsure by about that much, and those from the blank were mostly more negative than the measured ones.", "threshold_shift_of_all_cells_V": {"mean": -0.31, "standard_error": 0.099, "cells": 124, "mean_from_the_stack_with_no_layer": -0.061}, "r2SCAN": {"vacuum_step_hafnia_less_silica_eV": -2.014, "slab_gap_eV": 3.94, "highest_filled_state_shares": {"Si": 0.01, "O": 0.93, "Hf": 0.0, "B": 0.01, "P": 0.06}, "lowest_empty_state_shares": {"Si": 0.0, "O": 0.4, "Hf": 0.59, "B": 0.01, "P": 0.0}, "threshold_shift_V": 0.097, "largest_force_left_eV_per_angstrom": 0.118, "dopants": {"B": {"effective_coordination_number": 2.95, "oxygen_bond_angstrom": 1.368, "share_of_its_oxygens_on_Si": 0.07, "share_of_its_oxygens_on_Hf": 0.67}, "P": {"effective_coordination_number": 3.91, "oxygen_bond_angstrom": 1.528, "share_of_its_oxygens_on_Si": 0.25, "share_of_its_oxygens_on_Hf": 0.38}}, "Si_O_Si_bridges": 44, "oxygens_on_one_Si": 8, "O_O_bonds": 0}, "structure_from_the_learned_potentials": {"cell_angstrom": [10.5, 10.5, 29.0], "elements": "Si Si O O Si O Si O O O O O Si O O O Si O O O O Si O O Si O O O O O Si O O O O O O Si O O Si O O O Si O O O O O O Si O Si O O O Si O Si Si O Si Si Si Si Si O Si O Si O O O O Hf O Hf O O Hf O O Hf Hf Hf O Hf Hf O Hf O O O O O O O O Hf Hf O O O Hf Hf O Hf O O O O O Hf O O Hf Hf O O O Hf O O O O O Hf O O O Hf Hf O O O O Hf Hf Hf O O O O O B O O O O B O P O O O O O B B B O P O O B", "tags": "1110110010101001010011110011100110001110111001110010000001111010000001102221222211111211211112222121222122122211211222111121112111222122112121211111111111111111111111", "positions_angstrom": [[10.012, 7.008, 11.474], [9.578, 3.909, 11.361], [9.552, 7.574, 10.012], [8.092, 8.083, 7.754], [0.134, 2.094, 8.963], [4.57, 8.804, 15.124], [3.524, 4.917, 7.78], [3.116, 3.634, 6.836], [2.339, 9.071, 10.328], [4.098, 6.416, 5.288], [3.664, 2.443, 17.807], [0.769, 2.7, 5.859], [2.162, 8.63, 11.881], [2.774, 8.664, 6.258], [2.64, 6.227, 7.421], [7.502, 1.257, 9.815], [5.498, 5.743, 5.92], [10.275, 2.841, 10.329], [1.29, 6.825, 5.332], [4.812, 10.078, 5.852], [2.974, 1.081, 10.399], [4.465, 4.475, 10.519], [10.205, 5.402, 11.346], [5.435, 0.656, 11.351], [6.309, 0.128, 6.046], [5.06, 5.32, 7.427], [6.429, 7.896, 13.415], [2.04, 5.304, 12.457], [3.356, 4.602, 9.352], [6.863, 2.955, 7.49], [2.055, 2.389, 6.815], [5.105, 2.019, 9.121], [2.191, 9.864, 12.891], [10.346, 6.828, 7.673], [1.585, 2.335, 8.373], [8.13, 5.674, 8.768], [10.068, 0.466, 13.227], [7.052, 0.49, 11.235], [5.651, 1.144, 16.945], [6.619, 6.899, 5.864], [9.036, 1.703, 13.319], [0.659, 0.42, 9.235], [6.95, 6.759, 10.961], [3.594, 10.123, 8.287], [2.75, 7.057, 6.027], [8.03, 4.206, 10.973], [5.88, 4.675, 9.804], [7.349, 9.39, 11.363], [6.418, 1.572, 5.287], [9.166, 7.465, 5.432], [7.734, 1.307, 12.44], [3.431, 10.082, 6.681], [10.021, 4.987, 5.922], [7.791, 7.989, 6.147], [2.642, 0.963, 6.317], [6.151, 4.342, 5.313], [6.517, 0.387, 7.631], [6.163, 8.43, 14.927], [0.805, 7.788, 11.956], [2.312, 10.446, 9.458], [4.451, 1.668, 10.569], [9.66, 3.036, 7.842], [7.273, 5.374, 10.143], [9.029, 7.041, 8.594], [10.364, 6.546, 6.062], [6.956, 3.012, 5.856], [6.589, 1.735, 8.517], [8.534, 3.008, 5.46], [9.867, 3.431, 6.267], [9.62, 3.13, 12.77], [7.359, 7.906, 12.066], [7.341, 9.453, 5.594], [6.022, 7.435, 23.707], [8.414, 9.184, 21.7], [3.214, 0.434, 23.654], [5.713, 7.496, 18.046], [5.693, 2.185, 21.896], [9.831, 0.431, 22.185], [6.021, 0.435, 23.707], [3.165, 9.186, 21.697], [8.252, 5.342, 19.55], [8.761, 1.933, 14.904], [3.479, 0.001, 17.494], [2.809, 2.417, 19.651], [0.788, 5.286, 17.621], [7.166, 9.184, 23.284], [2.303, 8.71, 15.651], [0.243, 0.08, 18.418], [4.58, 7.435, 22.18], [9.002, 9.454, 17.875], [3.302, 9.515, 19.386], [0.934, 6.909, 16.531], [4.257, 3.888, 20.13], [5.693, 5.684, 21.895], [3.164, 2.186, 21.698], [0.772, 0.431, 23.71], [3.164, 5.688, 21.698], [6.512, 9.451, 18.476], [8.462, 3.936, 23.659], [3.327, 5.567, 19.545], [1.918, 5.682, 23.285], [6.022, 3.936, 23.709], [0.442, 9.183, 21.897], [5.114, 5.544, 18.145], [7.167, 5.684, 23.285], [1.917, 2.182, 23.285], [8.396, 1.656, 17.508], [7.166, 2.184, 23.285], [0.772, 3.933, 23.713], [3.213, 3.934, 23.653], [4.252, 7.553, 19.879], [3.057, 3.603, 14.505], [8.414, 2.186, 21.701], [0.973, 10.274, 14.372], [6.445, 7.454, 16.224], [3.214, 7.435, 23.656], [9.83, 7.432, 22.185], [4.581, 3.936, 22.181], [7.327, 3.676, 19.229], [0.515, 3.955, 16.256], [0.44, 0.342, 16.466], [8.781, 2.354, 19.475], [0.442, 5.682, 21.898], [1.225, 8.81, 18.975], [1.876, 0.57, 19.59], [7.214, 7.148, 19.446], [0.441, 2.183, 21.9], [7.36, 0.062, 16.933], [1.834, 4.078, 19.294], [0.092, 2.134, 18.404], [0.774, 7.432, 23.71], [1.919, 9.181, 23.284], [9.83, 3.932, 22.186], [1.418, 6.535, 19.402], [8.463, 7.435, 23.66], [8.463, 0.433, 23.658], [9.862, 7.632, 19.971], [8.184, 8.939, 19.597], [4.581, 0.436, 22.182], [10.179, 2.232, 16.28], [5.692, 9.185, 21.894], [3.898, 8.121, 17.36], [8.414, 5.686, 21.7], [9.701, 3.985, 20.155], [9.327, 0.332, 20.01], [0.673, 7.649, 19.437], [1.449, 1.857, 14.779], [4.394, 0.449, 20.086], [7.083, 9.746, 15.186], [3.299, 7.585, 12.479], [1.065, 7.971, 15.741], [2.968, 5.324, 17.445], [3.286, 6.029, 12.637], [3.685, 1.525, 15.494], [0.141, 8.549, 14.954], [3.974, 5.767, 14.055], [4.42, 5.654, 11.628], [8.846, 7.448, 12.514], [3.886, 4.62, 14.823], [3.612, 8.549, 16.066], [4.265, 5.117, 17.119], [4.331, 3.09, 11.336], [4.14, 1.264, 16.96], [9.371, 5.556, 18.019], [4.694, 4.621, 15.941], [2.683, 2.368, 14.934]]}, "structure_after_r2SCAN": {"cell_angstrom": [10.5, 10.5, 29.0], "elements": "Si Si O O Si O Si O O O O O Si O O O Si O O O O Si O O Si O O O O O Si O O O O O O Si O O Si O O O Si O O O O O O Si O Si O O O Si O Si Si O Si Si Si Si Si O Si O Si O O O O Hf O Hf O O Hf O O Hf Hf Hf O Hf Hf O Hf O O O O O O O O Hf Hf O O O Hf Hf O Hf O O O O O Hf O O Hf Hf O O O Hf O O O O O Hf O O O Hf Hf O O O O Hf Hf Hf O O O O O B O O O O B O P O O O O O B B B O P O O B", "tags": "1110110010101001010011110011100110001110111001110010000001111010000001102221222211111211211112222121222122122211211222111121112111222122112121211111111111111111111111", "positions_angstrom": [[10.044, 7.016, 11.482], [9.591, 3.943, 11.377], [9.578, 7.555, 10.011], [8.092, 8.083, 7.754], [0.121, 2.122, 8.961], [4.791, 9.175, 14.986], [3.524, 4.917, 7.78], [3.116, 3.634, 6.836], [2.18, 9.063, 10.178], [4.098, 6.416, 5.288], [4.148, 2.899, 17.445], [0.769, 2.7, 5.859], [2.145, 8.674, 11.742], [2.774, 8.664, 6.258], [2.64, 6.227, 7.421], [7.525, 1.298, 9.798], [5.498, 5.743, 5.92], [10.277, 2.865, 10.347], [1.29, 6.825, 5.332], [4.812, 10.078, 5.852], [2.962, 1.044, 10.384], [4.487, 4.432, 10.499], [10.266, 5.41, 11.392], [5.46, 0.636, 11.314], [6.309, 0.128, 6.046], [5.06, 5.32, 7.427], [6.44, 8.028, 13.271], [2.127, 5.425, 12.436], [3.362, 4.604, 9.354], [6.863, 2.955, 7.49], [2.055, 2.389, 6.815], [5.093, 1.998, 9.101], [2.326, 9.927, 12.716], [10.346, 6.828, 7.673], [1.585, 2.335, 8.373], [8.13, 5.674, 8.768], [10.274, 0.611, 13.038], [7.075, 0.48, 11.174], [5.991, 1.515, 16.396], [6.619, 6.899, 5.864], [9.087, 1.669, 13.231], [0.603, 0.457, 9.202], [6.932, 6.776, 10.89], [3.594, 10.123, 8.287], [2.75, 7.057, 6.027], [8.052, 4.26, 10.999], [5.91, 4.598, 9.787], [7.417, 9.395, 11.211], [6.418, 1.572, 5.287], [9.166, 7.465, 5.432], [7.771, 1.246, 12.411], [3.431, 10.082, 6.681], [10.021, 4.987, 5.922], [7.791, 7.989, 6.147], [2.642, 0.963, 6.317], [6.151, 4.342, 5.313], [6.517, 0.387, 7.631], [6.347, 8.694, 14.742], [0.805, 7.839, 11.996], [2.261, 10.473, 9.393], [4.442, 1.631, 10.543], [9.66, 3.036, 7.842], [7.266, 5.369, 10.123], [9.029, 7.041, 8.594], [10.364, 6.546, 6.062], [6.956, 3.012, 5.856], [6.589, 1.735, 8.517], [8.534, 3.008, 5.46], [9.867, 3.431, 6.267], [9.558, 3.18, 12.811], [7.385, 7.934, 11.953], [7.341, 9.453, 5.594], [6.405, 7.963, 23.439], [8.797, 9.712, 21.431], [3.597, 0.962, 23.386], [6.065, 8.004, 17.855], [6.076, 2.712, 21.628], [10.214, 0.959, 21.917], [6.404, 0.963, 23.439], [3.548, 9.713, 21.429], [8.644, 5.893, 19.294], [8.856, 1.776, 14.865], [3.867, 0.468, 17.259], [3.376, 2.874, 19.35], [1.133, 5.632, 17.368], [7.548, 9.712, 23.016], [2.542, 9.187, 15.584], [0.643, 0.613, 18.199], [4.963, 7.962, 21.912], [9.408, 10.013, 17.582], [3.669, 9.999, 19.132], [1.293, 7.256, 16.301], [4.683, 4.413, 19.864], [6.076, 6.212, 21.627], [3.547, 2.713, 21.43], [1.155, 0.959, 23.442], [3.547, 6.216, 21.43], [6.916, 9.949, 18.097], [8.845, 4.463, 23.391], [3.679, 6.059, 19.276], [2.3, 6.209, 23.017], [6.404, 4.463, 23.44], [0.825, 9.711, 21.629], [5.444, 6.052, 17.929], [7.55, 6.212, 23.017], [2.3, 2.71, 23.017], [8.62, 2.227, 17.298], [7.549, 2.711, 23.017], [1.155, 4.46, 23.445], [3.596, 4.462, 23.385], [4.636, 8.06, 19.672], [3.299, 4.001, 14.48], [8.797, 2.713, 21.432], [1.266, 10.632, 14.191], [6.649, 7.731, 16.026], [3.597, 7.963, 23.388], [10.212, 7.96, 21.917], [4.964, 4.463, 21.913], [7.67, 4.25, 19.032], [0.717, 4.378, 15.955], [0.823, 0.88, 16.253], [9.084, 2.888, 19.219], [0.825, 6.21, 21.63], [1.607, 9.309, 18.749], [2.276, 1.118, 19.314], [7.6, 7.69, 19.202], [0.824, 2.71, 21.632], [7.788, 0.572, 16.458], [2.273, 4.478, 19.011], [0.36, 2.648, 18.084], [1.156, 7.96, 23.442], [2.301, 9.709, 23.016], [10.213, 4.46, 21.918], [1.765, 6.995, 19.109], [8.846, 7.962, 23.392], [8.846, 0.961, 23.39], [10.231, 8.142, 19.686], [8.552, 9.503, 19.275], [4.964, 0.964, 21.914], [10.383, 2.663, 16.045], [6.075, 9.713, 21.626], [4.185, 8.609, 17.262], [8.797, 6.214, 21.432], [10.079, 4.495, 19.878], [9.7, 0.857, 19.748], [1.038, 8.125, 19.151], [1.655, 2.266, 14.404], [4.775, 0.985, 19.804], [7.343, 9.951, 14.9], [3.383, 7.671, 12.14], [1.331, 8.396, 15.627], [3.324, 5.765, 17.173], [3.374, 6.164, 12.516], [3.836, 1.805, 15.188], [0.361, 8.996, 14.917], [4.081, 6.154, 13.942], [4.508, 5.616, 11.603], [8.835, 7.44, 12.477], [4.144, 5.018, 14.719], [3.861, 9.001, 15.96], [4.639, 5.583, 16.89], [4.317, 3.052, 11.318], [4.501, 1.68, 16.592], [9.746, 6.056, 17.753], [5.077, 5.055, 15.73], [2.882, 2.737, 14.681]]}, "run_times": ["melt and quench of 2 cells with the learned potential PET-MAD, 64 runs (166 atoms): 1,981 to 5,864 s each on 4 vCPUs (AMD EPYC, Intel Xeon).", "r²SCAN relaxation, 127 runs (166 atoms): 99 to 917 s each on 16 vCPUs (AMD EPYC, Intel Xeon).", "HSE06 single point, 4 runs (166 atoms): 399 to 1,049 s each on 16 vCPUs (AMD EPYC, Intel Xeon)."]}